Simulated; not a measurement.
{"formula": "Sr3Ca12Y", "space_group": "P4/mmm", "property": "Bader charges", "method": {"name": "r²SCAN, with Bader's analysis of the density", "program": "our DFT code", "known_error": "In our tests on over 100 crystals, our DFT code's and VASP's mean charges of an element differed by 0.01 e in the median, and by about 0.3 e at most, in perchlorates, where our DFT code's match a calculation with all the electrons."}, "notes": ["Sites are numbered by element in the order of the structure's list, and are given only where an element's atoms differ by 0.05 e or more.", "A Bader charge is not an oxidation state: in a salt it's usually smaller, and in an alloy it also counts how the atoms share the space.", "Our own script averages the atoms' charges, and gives any maximum of the density on a bond between two like atoms of a non-metal or metalloid to those atoms.", "Electrons between the atoms, as in an electride, count as an atom's unless the density has a maximum there.", "The remaining notes are on the crystal's structure and ground state.", "r²SCAN can give a metal moments that are too large, or that the real one lacks, and can choose the wrong order."], "structure": {"cell": {"a": 5.668, "c": 22.262}, "sites": [["Sr", "1a", 0, 0, 0], ["Sr", "2g", 0, 0, 0.2598], ["Ca", "1c", 0.5, 0.5, 0], ["Ca", "1d", 0.5, 0.5, 0.5], ["Ca", "2h", 0.5, 0.5, 0.2577], ["Ca", "4i", 0, 0.5, 0.1295], ["Ca", "4i", 0, 0.5, 0.387], ["Y", "1b", 0, 0, 0.5]], "relaxed_in": "r²SCAN", "starting_structure": "a calculated one from the Alexandria database"}, "values": {"mean_charges_e": {"Sr": 0.85, "Ca": 0.09, "Y": -3.57}, "charges_of_unlike_sites_e": {"Ca1": 0.05, "Ca2": 0.93, "Ca3": -0.37, "Ca4": -0.5, "Ca5": 0.69}, "mean_basin_volumes_Å3": {"Sr": 32.9, "Ca": 42.6, "Y": 104.8}}, "ground_state": {"method": "r²SCAN", "program": "our DFT code", "energy_above_hull_meV_per_atom": 40, "magnetic_order": "antiferromagnetic"}, "run_times": {"this_property": ["Our DFT code, r²SCAN single point with Bader charges (32 atoms, 72 k-points, spin-polarised): 15 min on 16 vCPUs (AMD EPYC)."]}}